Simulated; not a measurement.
{"formula": "SrCN2", "space_group": "R-3m", "property": "orbital make-up of the electronic states", "method": {"name": "r²SCAN, with Löwdin's projections of the states", "program": "our DFT code", "known_error": "In our tests on 61 crystals, our DFT code and VASP agreed within 0.05 eV on a centre and 1 point on a share nine times in ten, but another choice of orbitals often changes a share by 10 to 60% of itself, and typically moves a centre by 0.1 eV, or by 0.3 for an early metal's d and 0.7 for a metal's p."}, "notes": ["Our DFT code projects the states on free atoms' orbitals, made orthogonal by Löwdin's method, and our own script averages over energy, so counts and shares are approximate.", "A shell's centre is the mean energy of the middle 80% of its filled states, over all its element's atoms, and its marks are the means around their 10% and 90% points. Its count includes its share of the bonds, so a formally empty shell has one too.", "What a shell has below the lowest energy that is counted, as in the 2s bands of N, O and F, is left out, so its count can be short.", "Energies are from the valence-band top, and states are counted down to −12 eV. A shell may have gaps between its marks, so its centre is a mean and needn't be a level. Weight in a distant band can pull a mark far out, and the centre too.", "The shares of the highest filled and the lowest empty state are means over any states that are degenerate with them. Those within 0.3 eV can differ, since a flatter band nearby can outweigh that state.", "The empty d shell of Sr is projected on for the shares, and not for the counts.", "The d shell of Sr is wide enough to take in part of the neighbours' states, so its weight in the filled states can be too high.", "The remaining notes are on the crystal's structure and ground state.", "The gap in r²SCAN is typically 20 to 30% too narrow, by our tests."], "caution": "Some of these results are doubtful; see the notes after them.", "structure": {"cell": {"a": 3.972, "c": 15.096}, "sites": [["Sr", "3a", 0, 0, 0], ["C", "3b", 0, 0, 0.5], ["N", "6c", 0, 0, 0.4185]], "relaxed_in": "r²SCAN", "starting_structure": "a measured one from the Crystallography Open Database"}, "values": {"filled_shells": {"C 2p": {"electrons_per_atom": 1.9, "centre_eV": -4.49, "lower_mark_eV": -4.9, "upper_mark_eV": -4.2}, "N 2p": {"electrons_per_atom": 4.1, "centre_eV": -2.77, "lower_mark_eV": -5.3, "upper_mark_eV": -0.4}}, "shares_within_0.3_eV_of_the_valence_band_top_percent": {"N 2p": 95, "Sr 4d": 3, "the rest": 2}, "shares_within_0.3_eV_of_the_conduction_band_bottom_percent": {"Sr 4d": 26, "N 2p": 1, "the rest": 73}, "shares_of_the_highest_filled_state_percent": {"N 2p": 98, "the rest": 2}, "shares_of_the_lowest_empty_state_percent": {"Sr 4d": 25, "the rest": 75}}, "ground_state": {"method": "r²SCAN", "program": "our DFT code", "energy_above_hull_meV_per_atom": 0, "magnetic_order": "none"}, "notes_on_the_results": {"notes": ["The rest of the states lies in shells that aren't named, such as most elements' outer s, or in no orbital, as between the atoms. At the conduction-band bottom it is so large that the named shells are a poor description. Most metals' empty p shells aren't projected on, so their neighbours' counts and shares take in part of that weight."]}, "run_times": {"this_property": ["Our DFT code, r²SCAN single point with density of states, 2 runs (4 atoms, 8×8×8 k-mesh, 17×17×17 k-mesh for the density of states): 7 s each on 4 vCPUs (AMD EPYC).", "Of these, the runs added for the analysis of the shells used 28 vCPU-seconds.", "Of these, the runs added for the analysis of the band edges used 28 vCPU-seconds."]}}